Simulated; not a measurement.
{"formula": "Cs2CeBr5", "space_group": "Pnma", "property": "relaxed structure and formation energy", "method": {"name": "r²SCAN+U (U = 1 eV on Ce)", "program": "dft", "known_error": "On oxides and halides of Ce and uranium in our tests, it missed measured formation enthalpies by 0.04 eV per atom on average."}, "notes": ["A learned potential took the relaxation's first steps, and DFT finished it. No distortion of lower symmetry was looked for, except any that an order of spins or orbitals brings, so the crystal may be unstable against one.", "The hull is built from a list of measured and predicted phases of these elements, in the same method. Most of those were relaxed by a learned potential and then loosely by DFT, which in a few left the potential's cell as it was.", "The energies of the metals with a U, and of O₂, F₂ and Cl₂, each have a shift that is fitted to measured formation enthalpies.", "A label such as Br1 counts that element's sites, in the structure's order.", "The formation energy is relative to bcc Cs, Ce's fitted energy and solid Br₂.", "Our list of phases has no other structure of this formula, so none was compared.", "The electrons with a U may settle in several states, and this is the lowest that a search found in this cell. The moment on Ce is the spin alone, without the orbital moment, which opposes the spin and is usually larger.", "In our tests on UO₂, CeO₂ and CeF₃, the gap in r²SCAN+U was about 1 to 3 eV too narrow (against the measured gaps in Chen and Kaltsoyannis, J. Phys. Chem. C 126, 11426, 2022; Lukens et al., Chemical Science, 2023; and Itoh et al., Journal of Luminescence, 2009).", "r²SCAN+U can choose the wrong magnetic order, or give one to a crystal that really has none."], "caution": "Some of these results are doubtful; see the notes after them.", "values": {"formation_energy_eV_per_atom": -2.199, "energy_above_hull_meV_per_atom": 0, "band_gap_eV": 2.02, "gap_is_direct": true, "least_direct_gap_eV": 2.02, "density_g_per_cm3": 4.29, "volume_Å3_per_atom": 38.97, "magnetic_order": "ferromagnetic", "kind_of_order_is_decided_in_this_method": false, "net_moment_μB_per_formula_unit": 1.0, "dimensions_of_bonding": 3, "is_polar": false, "nearest_neighbours_Å": {"Ce–Br": 2.93, "Cs–Br": 3.59}, "neighbours": {"Cs": "9 Br at 3.59 to 4.08 Å", "Ce": "7 Br at 2.93 to 3.11 Å", "Br1": "1 Ce at 2.99 Å and 4 Cs (2 at 3.59 and 2 at 3.62 Å)", "Br2": "1 Ce at 2.93 Å and 4 Cs (2 at 3.66 and 2 at 3.76 Å)", "Br3": "1 Ce at 2.93 Å and 4 Cs (2 at 3.60 and 2 at 3.61 Å)", "Br4": "2 Ce at 3.04 and 3.11 Å (108° apart) and 3 Cs (1 at 3.93, 1 at 4.01 and 1 at 4.08 Å)"}, "lowest_mixture_of_other_formulas": [{"formula": "Cs3CeBr6", "space_group": "P2_1/c", "share_of_atoms": 0.75, "formation_energy_eV_per_atom": -2.173, "structure_is_by_analogy": true}, {"formula": "CsCe2Br7", "space_group": "Pnma", "share_of_atoms": 0.25, "formation_energy_eV_per_atom": -2.243}], "energy_above_that_mixture_meV_per_atom": -8}, "structure": {"cell": {"a": 14.296, "b": 9.665, "c": 9.025}, "sites": [["Cs", "8d", 0.1688, 0.0104, 0.0738], ["Ce", "4c", 0.0044, 0.25, 0.567], ["Br", "4c", 0.0127, 0.25, 0.8981], ["Br", "4c", 0.1807, 0.25, 0.401], ["Br", "4c", 0.3047, 0.25, 0.8575], ["Br", "8d", 0.0635, 0.5454, 0.6658]], "relaxed_in": "r²SCAN+U (U = 1 eV on Ce)", "before_relaxation": {"source": "a calculated one from the Alexandria database", "space_group": "Pnma", "cell": {"a": 14.562, "b": 9.677, "c": 9.175}, "sites": [["Cs", "8d", 0.1697, 0.0077, 0.069], ["Ce", "4c", 0.0044, 0.25, 0.5666], ["Br", "4c", 0.0143, 0.25, 0.8924], ["Br", "4c", 0.1764, 0.25, 0.3979], ["Br", "4c", 0.3082, 0.25, 0.8567], ["Br", "8d", 0.0647, 0.5443, 0.6606]]}}, "notes_on_the_results": {"notes": ["The lowest orders that were compared lie within 1 meV per magnetic atom of each other, so in this method the crystal would order only below about 10 K, if at all, unless other pairs of spins couple more strongly.", "Through its 7 Br, Ce shares edges with 2 Ce. That count leaves out Cs.", "The relaxed crystal is itself among the listed phases, one built by analogy with a form of Cs₂LaBr₅.", "The magnetic order is undecided, since the lowest states are too close to rank with confidence.", "Occupations of the f shells' natural orbitals, out of 1 for each spin, with U = 1 eV on Ce: Ce, majority 1.00, 0.04, 0.02 × 2, 0.01 × 3 and minority 0.02 × 2, 0.01 × 4, 0.00.", "The band gap is direct, at Γ. Both edges of the gap belong to the majority spin. The valence bands are as high at the zone-boundary point k = (0, 0, 0.5), to within 0.01 eV. Here k is in the reciprocal axes of the conventional cell."]}, "run_times": {"relaxation_and_ground_state": ["The learned potential PET-MAD, first guess at the structure, which DFT may not use (32 atoms): 18 s on 4 vCPUs (AMD EPYC).", "r²SCAN+U single point, 8 runs (32 atoms): from 2.3 min (4 k-points, spin-polarised, light settings) to 5.8 min (8 k-points, spin-polarised) on 4 vCPUs (Intel Xeon), summing to 28 min.", "r²SCAN+U single point, 8 runs (spin-polarised, light settings): from 50 s (32 atoms, 8 k-points) to 2.8 min (64 atoms, 4 k-points) on 16 vCPUs (Intel Xeon), summing to 16 min.", "r²SCAN+U search for the lowest filling of the orbitals, 2 runs (32 atoms, 4 k-points, spin-polarised, light settings): 3.1 to 25 min each on 4 vCPUs (Intel Xeon).", "r²SCAN+U relaxation, 3 runs (32 atoms, spin-polarised): from 5.3 min to 12 min (both of those: 36 k-points, 2 steps) on 16 vCPUs (Intel Xeon), summing to 25 min.", "r²SCAN+U single point with band energies, 2 runs (32 atoms, 36 k-points, spin-polarised): 3.6 min (bands at 17 k-points) and 5.5 min (bands at 31 k-points) on 16 vCPUs (Intel Xeon).", "Together these used 17 vCPU-hours."]}}